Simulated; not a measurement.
{"formula": "Ba6Sr3Ca2", "space_group": "C2/m", "property": "magnetic moments under pressure", "method": {"name": "r²SCAN, from cells of slightly less and more volume with the shape and atoms relaxed, at 0 K", "program": "dft", "known_error": "In our tests of r²SCAN on three strongly magnetic metals, the net moment's fall with pressure was within 12% of the measured one in two of them, but three times too small in YFe₂, and in 29 crystals whose d ln m/d ln V was 1 or more, another meta-GGA found no magnetic order in half, and typically differed by a factor of two in the rest."}, "caution": "Some of these results are doubtful; see the notes after them.", "values": {"log_moment_slope_with_log_volume": 0.04, "hydrostatic_bulk_modulus_GPa": 9.7}, "structure": {"cell": {"a": 20.676, "b": 4.273, "c": 15.022, "beta": 91.17}, "sites": [["Ba", "4i", 0.0549, 0, 0.2683], ["Ba", "4i", 0.2772, 0, 0.6244], ["Ba", "4i", 0.3666, 0, 0.198], ["Sr", "2a", 0, 0, 0], ["Sr", "4i", 0.3168, 0, 0.9128], ["Ca", "4i", 0.0881, 0, 0.5473]], "relaxed_in": "r²SCAN", "starting_structure": "a calculated one from the Alexandria database"}, "ground_state": {"method": "r²SCAN", "program": "dft", "energy_above_hull_meV_per_atom": 60, "magnetic_order": "antiferromagnetic"}, "notes_on_the_results": {"notes": ["With 2% less and more volume (steps of 0.02 in ln V), and the shape and atoms relaxed, in the same magnetic order, the pressure changes by +0.20 and −0.19 GPa, which is a bulk modulus of 9.7 GPa. Each 1% of volume changes a by 0.27%, b by 0.40% and c by 0.32%, and the angles too.", "The integral of the spin density's size, which is 0.66 μB per atom, changes by −0.12% when squeezed and by +0.06% when stretched, so d ln m/d ln V is 0.04.", "Its elastic constants didn't settle whether the structure is mechanically stable, and these results are for it with its symmetry kept.", "The remaining notes are on the crystal's structure and ground state.", "DFT often gives a metal weak moments that the real one lacks, so this one's may not be real.", "Against the structure on which the magnetic orders were first compared, the lowest one's relaxation shifts atoms by up to 0.11 Å."]}, "run_times": {"this_property": ["r²SCAN relaxation in a fixed cell, 7 runs (22 atoms, 72 k-points, spin-polarised): from 3.0 min to 6.2 min (both of those: 3 steps) on 16 vCPUs, summing to 29 min."]}}